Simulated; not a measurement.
{"formula": "C6H11BrN2O", "space_group": "P-1", "property": "relaxed structure and formation energy", "method": {"name": "r²SCAN+rVV10", "program": "dft", "known_error": "On molecular and organic crystals with hydrogen in our tests, none with a Hubbard U, it put 14 formation energies 0.1 eV per atom below their measured enthalpies, and made volumes 5% too small, on average. Its competing phases and elements may have used any of our builds. Put on one zero, their energies agreed within 0.13 meV per atom in nine of ten, but about one magnetic run in fifty ended in another state."}, "notes": ["The hull is built from a list of measured and predicted phases of these elements, in the same method. Most of those were relaxed by a learned potential and then loosely by DFT, which in a few left the potential's cell as it was.", "The formation energy leaves out zero-point energy, which matters with so much hydrogen, and in our tests those of compounds rich in N–H bonds lay 0.06 to 0.19 eV per atom below their measured enthalpies.", "The cohesive energy is relative to free atoms, and not to free molecules.", "An organic compound can lie far above the hull and still keep, since its bonds change only over high barriers.", "The groups are judged by their atoms' distances, and leave out bonds to metals.", "A label such as C1 counts that element's sites, in the structure's order.", "The formation energy is relative to graphite, H₂ molecules, O₂ molecules, N₂ molecules and solid Br₂.", "In a crystal of molecules, the gap in r²SCAN+rVV10 was typically 35 to 45% narrower than by G₀W₀ in our tests."], "values": {"formation_energy_eV_per_atom": -0.314, "energy_above_hull_meV_per_atom": 113, "cohesive_energy_eV_per_atom": 4.4, "band_gap_eV": 3.07, "gap_is_direct": false, "least_direct_gap_eV": 3.15, "density_g_per_cm3": 1.73, "volume_Å3_per_atom": 9.47, "magnetic_order": "none", "covalent_groups_of_non_metals_per_formula_unit": {"C6H9N2": 1, "H2O": 1}, "dimensions_of_bonding": 0, "is_polar": false, "nearest_neighbours_Å": {"H–O": 0.97, "H–N": 1.02, "C–H": 1.08, "C–N": 1.33, "C–C": 1.36, "H–Br": 2.35}, "neighbours": {"C1": "1 H at 1.08 Å, 1 N at 1.36 Å and 1 C at 1.36 Å (N–C–C 120°)", "C2": "2 N at 1.33 and 1.36 Å and 1 C at 1.42 Å", "C3 and C5": "1 H at 1.08 Å and 2 C at 1.36 to 1.41 Å (C–C–C 118 to 122°)", "C4": "3 C (1 at 1.37, 1 at 1.42 and 1 at 1.49 Å)", "C6": "3 H (2 at 1.09 and 1 at 1.10 Å) and 1 C at 1.49 Å", "H1": "1 N at 1.02 Å, facing 1 Br at 2.54 Å (N–H···Br 137°)", "H2": "1 N at 1.02 Å, facing 1 Br at 2.40 Å (N–H···Br 160°)", "H3, H4, H7, H9, H10 and H11": "1 C at 1.08 to 1.10 Å", "H5": "1 N at 1.02 Å, facing 1 O at 1.85 Å (N–H···O 165°)", "H6 and H8": "1 O at 0.97 to 0.98 Å, facing 1 Br at 2.35 to 2.45 Å (O–H···Br 160 to 176°)", "O": "2 H at 0.97 and 0.98 Å (104° apart)", "N1": "1 H at 1.02 Å and 2 C at 1.36 Å (C–N–C 124°)", "N2": "2 H at 1.02 Å (117° apart) and 1 C at 1.33 Å", "Br": "3 H (1 at 2.35, 1 at 2.40 and 1 at 2.45 Å)"}, "lowest_mixture_of_other_formulas": [{"formula": "NH3·H2O", "space_group": "Pbca", "share_of_atoms": 0.333, "formation_energy_eV_per_atom": -0.675}, {"formula": "NH4Br", "space_group": "P-43m", "share_of_atoms": 0.286, "formation_energy_eV_per_atom": -0.6, "structure_is_from": "the Materials Project"}, {"formula": "C", "share_of_atoms": 0.262}, {"formula": "CH4", "space_group": "I-43m", "share_of_atoms": 0.119, "formation_energy_eV_per_atom": -0.258, "structure_is_from": "the Materials Project"}], "energy_above_that_mixture_meV_per_atom": 113}, "measured": ["The calculation began from the structure of COD 2004449 (doi:10.1107/S0108270195011139).", "Measured: volume 9.96 Å³/atom (133 K, diffraction)."], "structure": {"cell": {"a": 6.849, "b": 7.972, "c": 8.335, "alpha": 106.16, "beta": 110.39, "gamma": 96.93}, "sites": [["C", "2i", 0.192, 0.2851, 0.5073], ["C", "2i", 0.2073, 0.4789, 0.3364], ["C", "2i", 0.2676, 0.4275, 0.6662], ["C", "2i", 0.2816, 0.631, 0.4986], ["C", "2i", 0.3107, 0.6018, 0.6594], ["C", "2i", 0.3198, 0.8143, 0.487], ["H", "2i", 0.1013, 0.2022, 0.232], ["H", "2i", 0.143, 0.3785, 0.0668], ["H", "2i", 0.1471, 0.146, 0.4954], ["H", "2i", 0.1735, 0.8344, 0.3933], ["H", "2i", 0.2266, 0.6115, 0.1619], ["H", "2i", 0.4786, 0.8193, 0.0973], ["H", "2i", 0.2881, 0.4047, 0.7925], ["H", "2i", 0.2686, 0.8819, 0.0517], ["H", "2i", 0.3666, 0.717, 0.7839], ["H", "2i", 0.3715, 0.9165, 0.6212], ["H", "2i", 0.4405, 0.8335, 0.4319], ["O", "2i", 0.3318, 0.7884, 0.0879], ["N", "2i", 0.1647, 0.3132, 0.3484], ["N", "2i", 0.1725, 0.4923, 0.1737], ["Br", "2i", 0.1752, 0.0953, 0.892]], "relaxed_in": "r²SCAN+rVV10", "before_relaxation": {"source": "a measured one from the Crystallography Open Database", "space_group": "P-1", "cell": {"a": 6.982, "b": 8.106, "c": 8.389, "alpha": 106.75, "beta": 108.51, "gamma": 97.3}, "sites": [["C", "2i", 0.1863, 0.2783, 0.4828], ["C", "2i", 0.2109, 0.4792, 0.3248], ["C", "2i", 0.255, 0.4133, 0.6404], ["C", "2i", 0.2766, 0.6249, 0.4882], ["C", "2i", 0.2983, 0.5879, 0.6423], ["C", "2i", 0.3127, 0.8088, 0.4842], ["H", "2i", 0.1209, 0.2252, 0.2297], ["H", "2i", 0.1413, 0.4066, 0.0711], ["H", "2i", 0.1532, 0.1618, 0.4784], ["H", "2i", 0.188, 0.8239, 0.405], ["H", "2i", 0.2139, 0.6028, 0.1623], ["H", "2i", 0.255, 0.728, 0.012], ["H", "2i", 0.2737, 0.3914, 0.7465], ["H", "2i", 0.317, 0.884, 0.071], ["H", "2i", 0.343, 0.6815, 0.751], ["H", "2i", 0.35, 0.8928, 0.6027], ["H", "2i", 0.424, 0.8281, 0.442], ["O", "2i", 0.336, 0.7963, 0.0846], ["N", "2i", 0.1654, 0.3134, 0.3293], ["N", "2i", 0.1857, 0.4984, 0.1675], ["Br", "2i", 0.1745, 0.0994, 0.892]]}}, "notes_on_the_results": {"notes": ["DFT reaches this structure both by itself and after a learned potential has taken the relaxation's first steps. No distortion of lower symmetry was looked for, except any that an order of spins or orbitals brings, so the crystal may be unstable against one.", "The strongest bonds, judged by their lengths, form separate C₆H₉N₂ and H₂O groups and single Br atoms, and the shortest contact between those is H–O at 1.85 Å. Between atoms other than H it is O–N at 2.85 Å.", "No moments survive from a start with parallel spins.", "The band gap is indirect, from the zone-boundary point k = (0.5, 0, −0.5) to the zone-boundary point k = (0, 0, 0.5). The least direct gap lies at a point near k = (−0.38, 0.08, 0.4). Here k is in the reciprocal axes of the conventional cell."]}, "run_times": {"relaxation_and_ground_state": ["The learned potential PET-MAD, first guess at the structure, which DFT may not use (42 atoms): 38 s on 4 vCPUs (AMD EPYC).", "r²SCAN+rVV10 single point, 2 runs (42 atoms, 36 k-points, spin-polarised): 10 to 11 s each on 16 vCPUs (AMD EPYC).", "r²SCAN+rVV10 relaxation, 4 runs (42 atoms): from 9 s (36 k-points, 2 steps) to 48 s (36 k-points, 24 steps) on 16 vCPUs, summing to 80 s.", "r²SCAN+rVV10 single point with band energies, 2 runs (42 atoms, 36 k-points): 11 s (bands at 125 k-points) and 11 s (bands at 59 k-points) on 16 vCPUs (AMD EPYC).", "Together these used 35 vCPU-minutes."]}}